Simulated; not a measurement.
{"formula": "CaZnBr4", "space_group": "Cmcm", "property": "refractive index and optical absorption", "method": {"name": "r²SCAN+rVV10 by independent particles, moved to HSE06's gap, without excitons, local fields, phonons or spin–orbit coupling", "program": "dft", "known_error": "In our tests on 54 crystals with direct gaps over 1.2 eV, it missed the refractive index measured below the gap by 3% on average, while Abbe numbers were about a quarter too high, and absorption near the edge was often only half the measured."}, "notes": ["The onsets rest on HSE06's gap, which is too narrow in such halides, and leave out excitons, which lower a real edge and so take back part of that error. In our tests on five, that gap lay from 1.5 eV under the measured edge of absorption to 0.3 above it.", "The remaining notes are on the crystal's structure and ground state.", "The gap of a halide in r²SCAN+rVV10 is typically 25 to 35% too narrow, by our tests."], "caution": "Some of these results are doubtful; see the notes after them.", "structure": {"cell": {"a": 7.749, "b": 10.936, "c": 8.608}, "sites": [["Ca", "4a", 0, 0, 0], ["Zn", "4c", 0, 0.3543, 0.25], ["Br", "8f", 0, 0.2607, 0.0036], ["Br", "8g", 0.2473, 0.5007, 0.25]], "relaxed_in": "r²SCAN+rVV10", "starting_structure": "a calculated one from the Alexandria database"}, "values": {"refractive_index_at_long_wavelengths": 1.83, "electronic_permittivity": 3.34, "refractive_index_at_589_nm": 1.86, "refractive_index_at_589_nm_by_polarisation": {"along a": 1.84, "along b": 1.86, "along c": 1.89}, "birefringence_at_long_wavelengths": 0.04, "birefringence_at_589_nm": 0.042, "abbe_number": 32, "onset_of_direct_absorption_at_1_per_μm_eV": 4.78, "onset_above_band_gap_eV": 0.16, "onset_of_direct_absorption_at_10_per_μm_eV": 5.74, "direct_absorption_at_589_nm_per_μm": 0, "efficiency_of_an_ideal_solar_cell_0.5_μm_thick_by_direct_absorption_percent": 0.0}, "ground_state": {"method": "r²SCAN+rVV10", "program": "dft", "energy_above_hull_meV_per_atom": 33, "magnetic_order": "none"}, "notes_on_the_results": {"notes": ["Every transition is moved up by 0.75 eV, which makes the least direct gap 4.61 eV, as in HSE06. That is also its band gap.", "The transition across r²SCAN+rVV10's least direct gap, at Γ, is allowed: its Kane energy 2|p|²/m is 1.29 eV, as a mean over polarisations (3.9 along a, 0.00 along b and 0.00 along c).", "Some polarisation reaches 1 per μm at 4.64 eV, and at 5.21 eV all of them do, a spread of 0.57 eV. By axis, it is first reached at 4.64 eV along a, 4.99 eV along b and 5.21 eV along c.", "Up to 12 eV, the mean ε₂, smoothed by 0.1 eV, has peaks of 4.8 at 7.2 eV and 5.3 at 8.7 eV.", "Spin–orbit coupling, which is left out, narrows the band gap by 0.08 eV, and may move the onsets by as much."]}, "run_times": {"this_property": ["HSE06 single point with band energies (12 atoms, 3×3×3 k-mesh, bands at 4 k-points): 23 s on 16 vCPUs (Intel Xeon).", "r²SCAN+rVV10 single point with independent-particle optics (12 atoms, 48 k-points, 24-point k-mesh for the optics, 124 bands, k·p interpolation between the k-points): 1.7 min on 4 vCPUs (Intel Xeon).", "r²SCAN+rVV10 single point with independent-particle optics (12 atoms, 48 k-points, 1 k-point for the optics, 41 empty bands): 33 s on 4 vCPUs (Intel Xeon).", "Together these used 15 vCPU-minutes."]}}